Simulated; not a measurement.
{"formula": "Sr2GaGeN", "space_group": "P2_1/m", "property": "point defect", "of": {"defect": "Mg on Ga's site"}, "method": {"name": "HSE06 supercell at one k-point, with the atoms held where r²SCAN left them after a search in PBEsol, and corrected for its size", "program": "VASP 6.6.1, with our DFT code for the band gap and the permittivities, and pydefect 0.10.1 for the correction", "known_error": "Only two deep acceptors' levels were checked, which were 0.06 and 0.13 eV deeper than measured."}, "notes": ["Charges from +1 to −1 were calculated, in a supercell of 50 atoms whose images lie 10.1 Å apart. There, at one mean-value k-point, away from Γ, VASP relaxed ten defect structures with PBEsol, and then, with r²SCAN, the best at each charge that the defect held. A relaxation stops, often at its first step in the second functional, once it is predicted to gain under 4 meV more in the first or 8 meV in the second, and that gain is counted. One that runs out of steps may have up to 50 meV left. The size correction (after Kumagai and Oba) uses a static permittivity of 15 to 29 by axis.", "Only the nearest neighbours are listed, so longer bonds may be left out."], "caution": "Some of these results are doubtful; see the notes after them.", "structure": {"cell": {"a": 6.915, "b": 4.065, "c": 8.772, "beta": 108.63}, "sites": [["Sr", "2e", 0.1871, 0.25, 0.3776], ["Sr", "2e", 0.2016, 0.25, 0.9661], ["Ga", "2e", 0.5351, 0.25, 0.7533], ["Ge", "2e", 0.6747, 0.25, 0.2987], ["N", "2e", 0.8224, 0.25, 0.8293]], "relaxed_in": "r²SCAN", "starting_structure": "a calculated one from the Materials Project"}, "values": {"host_band_gap_eV": 0.5, "stable_charges": [0, -1], "further_charges_may_be_stable": true, "transition_levels": [{"charges": "0/-1", "above_valence_band_eV": null, "below_conduction_band_eV": null}]}, "ground_state": {"method": "r²SCAN", "program": "our DFT code", "energy_above_hull_meV_per_atom": 0, "magnetic_order": "none"}, "notes_on_the_results": {"notes": ["VASP then ran HSE06 on two of the defect's structures and on the perfect cell, with the atoms held. Those are the states that were stable in r²SCAN or might become so, and the hybrid hasn't tested any other charge. The valence-band top is the perfect cell's highest level, moved by r²SCAN's step from its k-point to the true top, and the gap of 0.5 eV is HSE06's by our DFT code.", "As the Fermi level rises through the gap, the defect's charge goes from 0 to −1. (0/−1) isn't settled: at a charge of 0, not every starting structure settled in the search for a distortion that traps its hole. It isn't known whether the defect can turn positive.", "Counting from the valence-band top, the study from r²SCAN's energies, in the same gap, has (0/−1) not settled.", "At a charge of −1, it has 1 N at 1.98 Å and 2 Ge at 2.58 Å, where Ga had 1 N at 1.88 Å and 2 Ge at 2.45 Å.", "In HSE06 some of the charge is in a band at a charge of 0, so that state is left out.", "These further numbers aren't settled. A state at a charge of 0 isn't counted, since some of the charge is in a band. If it is counted, then by HSE06's own states, at 0 and −1, (0/−1) lies 0.04 eV inside the valence band. The energy of so spread a hole depends on the cell. At its one k-point, the perfect crystal's highest filled level lies 0.50 eV below the valence-band top, and the hole gains up to 0.11 eV by exchange with itself.", "The remaining notes are on the crystal's structure and ground state.", "In r²SCAN, a gap as narrow as this crystal's is often half the real one, or less."]}, "run_times": {"this_property": ["Our DFT code, r²SCAN single point (10 atoms, 36 k-points): 8 s on 4 vCPUs (AMD EPYC).", "Our DFT code, HSE06 single point with band energies (10 atoms, 72 k-points, bands at 3 k-points): 1.8 min on 16 vCPUs (AMD EPYC).", "Our DFT code, r²SCAN single point with band energies (10 atoms, 96 k-points, bands at 4 k-points): 13 s on 4 vCPUs (AMD EPYC).", "Our DFT code, r²SCAN DFPT Γ-point phonons, permittivity and Born charges with their ground state (10 atoms, 96 k-points, 672-point k-mesh for the density and further k-points of its own for the field's response): 3.1 min on 16 vCPUs (AMD EPYC).", "pydefect, finite-size charge corrections, 10 runs: 2 to 3 s each on 4 vCPUs, summing to 24 s.", "Its runs, timed or not, include those on the perfect crystal, and the semilocal search for the defect's structures."]}}